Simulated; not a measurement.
{"formula": "Cu2CdSnTe3S", "space_group": "Cm", "property": "surface energy and band edges", "of": {"face": "(0 1 0)", "termination": "half a plane of Te, with Cu at 0.22 Å beneath it as cut"}, "method": {"name": "r²SCAN+rVV10 on a slab, with HSE06 for the band edges that are marked so", "program": "dft", "known_error": "In our tests on ten faces, ionisation energies were on average 0.4 eV off in HSE06 and 0.8 in r²SCAN, and up to 1.1 and 1.7 too low (MgO), and seven faces' affinities 0.3 and 0.4 eV off on average, and up to 0.9 and 1.2; the surface energy is untested."}, "notes": ["The cut leaves half of one plane on each side, and a face that ends in a whole plane can have very different values.", "The cut breaks 7.8 Cu–Te (2.57 to 2.62 Å) and 3.9 Cd–Te (2.81 Å) bonds per nm², for the two new faces together.", "The slab is bare and stoichiometric. A learned potential (PET-OMat) chose its cut and starting positions, from which r²SCAN+rVV10 relaxed it, with its middle held. A reconstruction may have been missed.", "The remaining notes are on the crystal's structure and ground state.", "The ground state's two gaps alone don't show whether spin–orbit coupling has inverted the bands.", "r²SCAN+rVV10 puts Cu's and Ag's filled d levels too high, so such a compound's gap is typically 0.6 to 1.1 eV too narrow, and can close."], "caution": "Some of these results are doubtful; see the notes after them.", "values": {"surface_energy_J_per_m2": 0.57, "ionisation_energy_eV": 5.05, "electron_affinity_eV": 4.87, "ionisation_energy_hse06_eV": 5.48, "electron_affinity_hse06_eV": 4.75, "gap_at_face_eV": 0.18, "tensile_surface_stress_averaged_over_directions_N_per_m": 0.1, "outer_atoms_move_out_from_slab_middle_A": {"Te": 0.25}}, "structure": {"cell": {"a": 8.544, "b": 8.569, "c": 7.3, "beta": 125.2}, "sites": [["Cu", "4b", 0, 0.2241, 0], ["Cd", "2a", 0.4687, 0, 0.4588], ["Sn", "2a", 0.0053, 0, 0.4693], ["Te", "2a", 0.6062, 0, 0.1873], ["Te", "4b", 0.1336, 0.25, 0.763], ["S", "2a", 0.101, 0, 0.2046]], "relaxed_in": "r²SCAN+rVV10", "starting_structure": "a calculated one from the Open Quantum Materials Database", "slab": {"atoms": 40, "thickness_A": 21.4, "surface_cell": {"a": 7.3, "b": 7.37, "gamma": 108.8}}}, "ground_state": {"method": "r²SCAN+rVV10", "program": "dft", "energy_above_hull_meV_per_atom": 32, "magnetic_order": "none"}, "notes_on_the_results": {"notes": ["Relaxing moves Cu atoms by up to 1.1 Å, so the values are of a face that has rearranged, and may no longer end as it was cut.", "The values leave out spin–orbit coupling, which takes the crystal's gap from 0.18 to 0.10 eV, and can move both band edges. If it inverts the bands, the real face may have states that cross the gap.", "Another cut of this face gives 0.51 J/m², as the mean of its two sides."]}, "run_times": {"this_property": ["The learned potential PET-OMat, first guess at the structure, which DFT may not use (8 atoms): 13 s on 4 vCPUs (Intel Xeon).", "The learned potential PET-OMat, screening and relaxations of candidate slabs, 4 runs (at most 128 atoms): from 40 s (1 face) to 4.4 min (13 faces) on 16 vCPUs, summing to 7.7 min.", "r²SCAN+rVV10 single point, 29 runs: from 19 s (24 atoms, 9 k-points, cell with vacuum) to 6.4 min (64 atoms, 40 k-points, cell with vacuum) on 16 vCPUs, summing to 55 min.", "r²SCAN+rVV10 single point, 5 runs: from 19 s (8 atoms, 128 k-points) to 80 s (8 atoms, 150 k-points) on 4 vCPUs, summing to 4.2 min.", "r²SCAN+rVV10 single point (40 atoms, 16 k-points, cell with vacuum): 5 s on one H100 GPU.", "r²SCAN+rVV10 relaxation in a fixed cell, 11 runs (cell with vacuum): from 48 s (24 atoms, 12 k-points, 6 steps) to 3.4 min (64 atoms, 8 k-points, 7 steps) on 16 vCPUs (AMD EPYC), summing to 21 min.", "HSE06 single point with band energies, 2 runs (8 atoms, 75 k-points): 33 s (bands at 3 k-points) and 54 s (bands at 5 k-points) on 16 vCPUs.", "HSE06 single point, 4 runs: from 97 s (8 atoms, 75 k-points) to 20 min (24 atoms, 9 k-points, cell with vacuum) on 16 vCPUs, summing to 44 min.", "HSE06 single point, 2 runs (48 atoms, 6 k-points, cell with vacuum): 42 to 50 min each on 32 vCPUs (AMD EPYC).", "r²SCAN+rVV10 single point with band energies, 2 runs (8 atoms, bands at 1 k-point): 21 s (100 k-points) and 24 s (75 k-points) on 4 vCPUs (Intel Xeon).", "r²SCAN+rVV10 single point with band energies, 4 runs (cell with vacuum): from 81 s (32 atoms, 20 k-points, bands at 20 k-points) to 4.2 min (64 atoms, 12 k-points, bands at 17 k-points) on 16 vCPUs (AMD EPYC), summing to 11 min.", "Together these used 86 vCPU-hours and 5 s of an H100.", "These runs were for 7 cuts of its faces together."]}}